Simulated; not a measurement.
{"formula": "CsHg2AlS4", "space_group": "I222", "property": "orbital make-up of the electronic states", "method": {"name": "r²SCAN+rVV10, with Löwdin's projections of the states", "program": "our DFT code", "known_error": "In our tests on 61 crystals, our DFT code and VASP agreed within 0.05 eV on a centre and 1 point on a share nine times in ten, but another choice of orbitals often changes a share by 10 to 60% of itself, and typically moves a centre by 0.1 eV, or by 0.3 for an early metal's d and 0.7 for a metal's p."}, "notes": ["Our DFT code projects the states on free atoms' orbitals, made orthogonal by Löwdin's method, and our own script averages over energy, so counts and shares are approximate.", "A shell's centre is the mean energy of the middle 80% of its filled states, over all its element's atoms, and its marks are the means around their 10% and 90% points. Its count includes its share of the bonds, so a formally empty shell has one too.", "Energies are from the valence-band top, and states are counted down to −17 eV. A shell may have gaps between its marks, so its centre is a mean and needn't be a level. Weight in a distant band can pull a mark far out, and the centre too.", "The shares of the highest filled and the lowest empty state are means over any states that are degenerate with them. Those within 0.3 eV can differ, since a flatter band nearby can outweigh that state.", "The empty d shell of Cs isn't projected on, so the other atoms' shares take in part of that weight.", "These states are calculated without spin–orbit coupling, which would split Cs 5p and Hg 5d.", "The remaining notes are on the crystal's structure and ground state.", "The gap in r²SCAN+rVV10 is typically 20 to 30% too narrow, by our tests."], "caution": "Some of these results are doubtful; see the notes after them.", "values": {"filled_shells": {"Cs 5p": {"electrons_per_atom": 6.0, "centre_eV": -6.79, "lower_mark_eV": -7.0, "upper_mark_eV": -6.1}, "Hg 5d": {"electrons_per_atom": 9.9, "centre_eV": -6.24, "lower_mark_eV": -6.9, "upper_mark_eV": -5.3}, "Al 3p": {"electrons_per_atom": 1.7, "centre_eV": null, "lower_mark_eV": null, "upper_mark_eV": -1.5}, "S 3p": {"electrons_per_atom": 4.9, "centre_eV": -1.6, "lower_mark_eV": -4.8, "upper_mark_eV": -0.3}}, "shares_within_0.3_eV_of_the_valence_band_top_percent": {"S 3p": 93, "Hg 5d": 3, "the rest": 4}, "shares_within_0.3_eV_of_the_conduction_band_bottom_percent": {"S 3p": 28, "Hg 5d": 5, "the rest": 67}, "shares_of_the_highest_filled_state_percent": {"S 3p": 95, "Hg 5d": 3, "the rest": 2}, "shares_of_the_lowest_empty_state_percent": {"S 3p": 24, "Hg 5d": 5, "the rest": 71}}, "structure": {"cell": {"a": 6.38, "b": 7.925, "c": 8.831}, "sites": [["Cs", "2a", 0, 0, 0], ["Hg", "4j", 0, 0.5, 0.1758], ["Al", "2c", 0, 0, 0.5], ["S", "8k", 0.1981, 0.1702, 0.3507]], "relaxed_in": "r²SCAN+rVV10", "starting_structure": "a calculated one from the Alexandria database"}, "ground_state": {"method": "r²SCAN+rVV10", "program": "our DFT code", "energy_above_hull_meV_per_atom": 33, "magnetic_order": "none"}, "notes_on_the_results": {"notes": ["Part of Al 3p lies far down, among the s bands, which pull its lower mark down to −12.2 eV, and can pull its centre too, which comes out at −6.08 eV, so neither is given as a value.", "The highest energy at which Cs 5p holds most of the states is −6.76 eV, with no empty range between that and the next filled states.", "The rest of the states lies in shells that aren't named, such as most elements' outer s, or in no orbital, as between the atoms. At the conduction-band bottom it is so large that the named shells are a poor description. Most metals' empty p shells aren't projected on, so their neighbours' counts and shares take in part of that weight."]}, "run_times": {"this_property": ["Our DFT code, r²SCAN+rVV10 single point with density of states (8 atoms, 5×5×5 k-mesh, 11×11×11 k-mesh for the density of states): 37 s on 16 vCPUs (Intel Xeon)."]}}